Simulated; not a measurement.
{"material": "amorphous Hf₀.₆Ti₀.₄O₁.₄₅N₀.₃₆ on GaN", "family": "amorphous insulators on GaN and silicon carbide", "design": {"channel": "GaN", "host": "Hf", "guest": "Ti", "share": 0.4, "nitrogen": 0.2}, "what": "one cell of amorphous Hf₀.₆Ti₀.₄O₁.₄₅N₀.₃₆", "formula": "Hf22Ti15N14O53", "method": "Quenched from the melt with the learned potential PET-MAD, which also gave the vibrations, and relaxed with its cell in r²SCAN (our DFT code). The gap with vibrations is from one snapshot, so its difference from the gap at rest is noisy. A gap is at Γ. It passes over one filled level for every 20 anions, and up to as many empty ones that are spread over fewer than ten atoms. The optical permittivity is from r²SCAN in VASP.", "check_against_measurements": {"summary": "Barriers for holes were compared with 18 photoemission values from three groups, mostly of simple oxides on GaN. A change of insulator within one group's values was 0.63 eV off, against 1.03 eV for predicting no change, but among the metal oxides alone it was hardly better than predicting no change. Barriers for electrons failed the same check (1.6 eV off, no better than no change), and oxynitrides, the interface's own dipole and the other properties are unchecked.", "properties": {"barrier for holes": {"bar": "missed, with an error in a change of 0.63 eV, where 0.5 was allowed and predicting no change gives 1.03", "least_change_taken_as_resolved": "0.65 eV"}}, "failed": {"barrier for electrons": "an error in a change of 1.63 eV, against a bar of 0.50 and 1.60 for predicting no change"}}, "known_limit": "Against 12 measured cases on GaN and SiC, ten of this method's conduction edges were within about 0.8 eV, as often high as low. MgO's was about 3 eV too low, and that of an oxide of Al and Ti 1.5 eV too high. So a change in the barrier for electrons between insulators was no better than predicting none.", "caveats": ["By our own rule, a cell is partly crystallised if its cations' strongest Bragg peak is over half a perfect crystal's. Glassy ones have 0.15 to 0.4 of it, and some lie between.", "The hybrid's gaps of these glasses can miss those of real films by about 2 eV either way. Silica's is 9.9 eV against a measured 8.9 (Afanas'ev and Stesmans, 2000), and MgO's barriers on GaN are 2.3 eV for holes and 0.1 for electrons, against a measured 1.2 and 2.8 (Supardan and colleagues, 2019)."], "quench_ps": 14.1, "partly_crystallised": false, "density_g_cm3": 7.166, "optical_permittivity_zz": 5.07, "gap_ev": {"r2scan": 2.943, "hse06": 3.956, "dielectric_dependent_pbe0": 4.26, "dielectric_dependent_pbe0_with_vibrations": 4.227}, "cations": {"Hf": {"anions_around": 6.273, "median_bond_angstrom": 2.116}, "Ti": {"anions_around": 5.467, "median_bond_angstrom": 1.963}}, "largest_force_left_ev_angstrom": 0.039, "structure_from_learned_potential": {"lattice_angstrom": [[10.981, 0.0, 0.0], [0.0, 10.981, 0.0], [0.0, 0.0, 10.981]], "sites_fractional": [["O", 0.7315, 0.8501, 0.6701], ["Hf", 0.5822, 0.4608, 0.4336], ["Hf", 0.8616, 0.4165, 0.5918], ["Hf", 0.1839, 0.6864, 0.2251], ["O", 0.8483, 0.7895, 0.4513], ["O", 0.5377, 0.5341, 0.2583], ["O", 0.8348, 0.2267, 0.28], ["Hf", 0.6643, 0.6398, 0.1782], ["Hf", 0.6766, 0.3622, 0.9631], ["Ti", 0.3717, 0.9898, 0.6368], ["O", 0.5698, 0.298, 0.3255], ["N", 0.1579, 0.3927, 0.4734], ["Hf", 0.5606, 0.5323, 0.76], ["Ti", 0.1297, 0.5795, 0.7603], ["O", 0.3981, 0.0479, 0.2203], ["O", 0.3621, 0.6303, 0.1071], ["O", 0.6794, 0.6736, 0.8021], ["O", 0.6005, 0.853, 0.4685], ["Hf", 0.5066, 0.096, 0.9244], ["O", 0.5677, 0.5941, 0.5742], ["Ti", 0.2578, 0.184, 0.7846], ["Hf", 0.8379, 0.9994, 0.9049], ["O", 0.526, 0.811, 0.2432], ["O", 0.6081, 0.071, 0.295], ["N", 0.1353, 0.908, 0.9008], ["Ti", 0.9067, 0.477, 0.0777], ["O", 0.9398, 0.9712, 0.7385], ["Ti", 0.4933, 0.1849, 0.2141], ["O", 0.9698, 0.965, 0.2927], ["Hf", 0.5604, 0.8108, 0.8606], ["N", 0.7354, 0.4904, 0.0978], ["O", 0.285, 0.4881, 0.7746], ["Ti", 0.8794, 0.1082, 0.6554], ["N", 0.1941, 0.0679, 0.679], ["O", 0.6562, 0.9758, 0.9038], ["N", 0.4303, 0.9113, 0.9752], ["O", 0.2031, 0.612, 0.5988], ["Hf", 0.1157, 0.2161, 0.5405], ["O", 0.5035, 0.8995, 0.7034], ["O", 0.2642, 0.8429, 0.6761], ["N", 0.4214, 0.124, 0.7554], ["Ti", 0.9776, 0.3073, 0.8302], ["Ti", 0.9404, 0.9315, 0.4524], ["O", 0.8337, 0.5994, 0.6102], ["O", 0.8715, 0.3462, 0.9649], ["O", 0.0549, 0.7907, 0.1207], ["Hf", 0.4783, 0.9499, 0.3607], ["O", 0.9341, 0.4598, 0.4295], ["O", 0.6106, 0.2325, 0.8426], ["Hf", 0.2153, 0.7726, 0.5033], ["O", 0.4836, 0.3919, 0.6463], ["N", 0.7033, 0.3289, 0.53], ["Ti", 0.0729, 0.3962, 0.3328], ["N", 0.9931, 0.4751, 0.7521], ["O", 0.0738, 0.2193, 0.3557], ["O", 0.8169, 0.7443, 0.2134], ["O", 0.3506, 0.2833, 0.204], ["N", 0.9398, 0.5997, 0.9732], ["O", 0.4446, 0.6639, 0.8327], ["Hf", 0.859, 0.6093, 0.8072], ["N", 0.1286, 0.2642, 0.8856], ["O", 0.1453, 0.0994, 0.123], ["O", 0.5259, 0.4582, 0.9234], ["O", 0.9959, 0.0743, 0.5259], ["O", 0.7071, 0.104, 0.6825], ["Hf", 0.9046, 0.6341, 0.3584], ["Ti", 0.1153, 0.9186, 0.7286], ["Hf", 0.7103, 0.1868, 0.394], ["Ti", 0.9067, 0.8713, 0.1351], ["N", 0.184, 0.6374, 0.924], ["O", 0.3026, 0.709, 0.3569], ["Hf", 0.2484, 0.9734, 0.0327], ["Ti", 0.0533, 0.7488, 0.9461], ["O", 0.7336, 0.4485, 0.7891], ["Hf", 0.301, 0.4498, 0.5761], ["O", 0.7177, 0.5946, 0.3813], ["Hf", 0.7036, 0.7184, 0.5492], ["O", 0.8765, 0.1639, 0.829], ["O", 0.3241, 0.1425, 0.97], ["O", 0.3278, 0.9291, 0.4711], ["Hf", 0.2027, 0.27, 0.0585], ["O", 0.0641, 0.8639, 0.5524], ["O", 0.5684, 0.213, 0.0654], ["Hf", 0.373, 0.4653, 0.2174], ["N", 0.5098, 0.08, 0.533], ["O", 0.3035, 0.4234, 0.0339], ["O", 0.045, 0.3211, 0.1466], ["O", 0.8796, 0.8285, 0.9645], ["O", 0.0727, 0.7156, 0.3715], ["O", 0.0162, 0.7204, 0.7706], ["Ti", 0.6398, 0.9694, 0.5936], ["O", 0.9839, 0.5434, 0.2219], ["O", 0.3974, 0.4545, 0.4192], ["O", 0.276, 0.8411, 0.1555], ["Hf", 0.9783, 0.1434, 0.2053], ["Ti", 0.4378, 0.7908, 0.107], ["Hf", 0.56, 0.2224, 0.662], ["N", 0.9644, 0.2649, 0.6435], ["N", 0.8804, 0.0342, 0.0813], ["O", 0.2585, 0.2854, 0.6496], ["O", 0.5879, 0.7255, 0.0336], ["O", 0.7859, 0.0331, 0.4895], ["O", 0.2012, 0.5004, 0.2558], ["Ti", 0.3309, 0.556, 0.9275]]}, "structure_after_r2scan": {"lattice_angstrom": [[10.865, -0.217, -0.082], [-0.217, 11.024, 0.207], [-0.082, 0.207, 11.014]], "sites_fractional": [["O", 0.6969, 0.8311, 0.6738], ["Hf", 0.5853, 0.4562, 0.423], ["Hf", 0.8545, 0.4192, 0.5921], ["Hf", 0.198, 0.6923, 0.2362], ["O", 0.8398, 0.7985, 0.4358], ["O", 0.5409, 0.5252, 0.2433], ["O", 0.8188, 0.2107, 0.2777], ["Hf", 0.6729, 0.6401, 0.1705], ["Hf", 0.6748, 0.3446, 0.9891], ["Ti", 0.3636, 0.0017, 0.6388], ["O", 0.5618, 0.2937, 0.3214], ["N", 0.1559, 0.4037, 0.4775], ["Hf", 0.5735, 0.5224, 0.7595], ["Ti", 0.1415, 0.5878, 0.7552], ["O", 0.372, 0.0435, 0.2107], ["O", 0.3596, 0.6293, 0.1044], ["O", 0.6956, 0.6597, 0.8167], ["O", 0.5736, 0.8529, 0.4646], ["Hf", 0.5038, 0.0864, 0.9283], ["O", 0.5762, 0.5832, 0.5687], ["Ti", 0.2556, 0.1818, 0.7882], ["Hf", 0.8367, 1.0, 0.9117], ["O", 0.5439, 0.7978, 0.2272], ["O", 0.573, 0.0596, 0.3089], ["N", 0.1392, 0.9152, 0.9017], ["Ti", 0.913, 0.4797, 0.0786], ["O", 0.9301, 0.968, 0.7422], ["Ti", 0.4765, 0.1761, 0.2201], ["O", 0.9801, 0.9705, 0.2966], ["Hf", 0.5808, 0.8031, 0.8362], ["N", 0.7451, 0.4849, 0.1068], ["O", 0.2848, 0.4891, 0.7778], ["Ti", 0.8737, 0.108, 0.6604], ["N", 0.1883, 0.0731, 0.6779], ["O", 0.6552, 0.9666, 0.9068], ["N", 0.4245, 0.9094, 0.9729], ["O", 0.218, 0.6192, 0.5983], ["Hf", 0.1101, 0.2246, 0.5461], ["O", 0.4904, 0.9069, 0.7036], ["O", 0.2557, 0.8515, 0.6801], ["N", 0.4193, 0.1271, 0.7627], ["Ti", 0.9783, 0.3117, 0.8297], ["Ti", 0.9345, 0.94, 0.4536], ["O", 0.8446, 0.6123, 0.5883], ["O", 0.8672, 0.352, 0.9624], ["O", 0.0853, 0.8017, 0.119], ["Hf", 0.4407, 0.9066, 0.3306], ["O", 0.9259, 0.458, 0.4247], ["O", 0.6259, 0.2258, 0.8546], ["Hf", 0.2119, 0.7862, 0.5105], ["O", 0.4829, 0.3871, 0.6604], ["N", 0.6976, 0.3226, 0.5256], ["Ti", 0.0705, 0.4039, 0.3361], ["N", 0.0032, 0.4812, 0.7484], ["O", 0.0648, 0.23, 0.3604], ["O", 0.8322, 0.7417, 0.2079], ["O", 0.3373, 0.2781, 0.2095], ["N", 0.9425, 0.6062, 0.9674], ["O", 0.4577, 0.6567, 0.823], ["Hf", 0.8698, 0.6098, 0.7914], ["N", 0.1294, 0.2673, 0.8837], ["O", 0.134, 0.096, 0.1223], ["O", 0.5437, 0.4472, 0.925], ["O", 0.9844, 0.0829, 0.53], ["O", 0.7046, 0.0905, 0.6917], ["Hf", 0.9077, 0.6363, 0.3641], ["Ti", 0.1066, 0.9191, 0.737], ["Hf", 0.692, 0.1777, 0.3958], ["Ti", 0.9241, 0.8762, 0.1384], ["N", 0.1951, 0.6432, 0.9177], ["O", 0.3208, 0.7342, 0.3715], ["Hf", 0.2476, 0.9699, 0.05], ["Ti", 0.0591, 0.7443, 0.9482], ["O", 0.7468, 0.4489, 0.7519], ["Hf", 0.3067, 0.4546, 0.5783], ["O", 0.7144, 0.5985, 0.371], ["Hf", 0.6929, 0.7253, 0.5293], ["O", 0.8831, 0.1621, 0.8332], ["O", 0.321, 0.1385, 0.9748], ["O", 0.3219, 0.9428, 0.4718], ["Hf", 0.2005, 0.2641, 0.0577], ["O", 0.0552, 0.8686, 0.5481], ["O", 0.5628, 0.2039, 0.0749], ["Hf", 0.3712, 0.4593, 0.2128], ["N", 0.5107, 0.096, 0.5476], ["O", 0.3073, 0.4209, 0.0332], ["O", 0.0447, 0.3235, 0.1429], ["O", 0.8966, 0.8372, 0.9735], ["O", 0.082, 0.7163, 0.3753], ["O", 0.0252, 0.7296, 0.7687], ["Ti", 0.6187, 0.9734, 0.5869], ["O", 0.9878, 0.5489, 0.225], ["O", 0.4012, 0.4519, 0.4197], ["O", 0.3079, 0.8405, 0.1755], ["Hf", 0.972, 0.148, 0.2101], ["Ti", 0.4514, 0.7821, 0.0862], ["Hf", 0.5716, 0.2268, 0.673], ["N", 0.9594, 0.2708, 0.6465], ["N", 0.8747, 0.0319, 0.0891], ["O", 0.2562, 0.2911, 0.6532], ["O", 0.5979, 0.7233, 0.0201], ["O", 0.7721, 0.0291, 0.4918], ["O", 0.2084, 0.5093, 0.262], ["Ti", 0.3354, 0.5574, 0.9242]]}, "run_times": ["r²SCAN and HSE06 on the channel's crystal in our DFT code (4 atoms): 11 s on 16 vCPUs (Intel Xeon).", "melt, quench and vibrations of the glass with PET-MAD, 6 runs (104 atoms): 2,170 to 2,314 s each on 4 vCPUs (AMD EPYC).", "r²SCAN relaxation of the glass in our DFT code, 6 runs (104 atoms): 270 to 651 s each on 16 vCPUs (AMD EPYC, Intel Xeon).", "levels of the glass in our DFT code, once with HSE06 and twice with dielectric-dependent PBE0, 6 runs (104 atoms): 491 to 787 s each on 16 vCPUs (AMD EPYC).", "melt and quench of the insulator on the channel with PET-MAD, 10 runs (289 atoms): 822 to 1,958 s each on 16 vCPUs (AMD EPYC, Intel Xeon).", "r²SCAN relaxation of the stack in our DFT code, 10 runs (379 atoms): 500 to 854 s each on 16 vCPUs (AMD EPYC, Intel Xeon)."]}